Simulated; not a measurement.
{"formula": "LiNbO3", "space_group": "R3c", "property": "effective masses", "method": {"name": "r²SCAN without spin–orbit coupling or phonons, as the bare bands' conductivity masses, averaged over each edge's carriers at 300 K", "program": "The DFT code and BoltzTraP2 26.3.1", "known_error": "We have no test on bands as narrow as its holes', whose masses depend strongly on the functional, and whose real carriers often hop as small polarons, while in our tests the electrons' masses of 12 semiconductors were 8% off HSE06's."}, "notes": ["A carrier's mass is the harmonic mean over directions.", "The distance to the next band is the least at one k-point, among the states within 0.1 eV of the edge.", "Coordinates of k are in the reciprocal axes of the conventional cell.", "The remaining notes are on the crystal's structure and ground state.", "In a wide-gap oxide of Ti, V, Nb, Ta, Mo or W, the gap in r²SCAN is typically 0 to 15% below the measured edge of absorption, by our tests."], "values": {"electron_mass_mₑ": 1.6, "electron_masses_by_direction_mₑ": {"in the ab plane": 1.9, "along c": 1.2}, "electron_density_of_states_mass_mₑ": 7.9, "effective_density_of_conduction_states_at_300_K_per_cm3": 5.6e+20, "conduction_bottom_at": "near k = (0.23, 0.38, 1)", "distance_to_the_next_conduction_band_eV": 0.0, "hole_mass_mₑ": 3.7, "hole_masses_by_direction_mₑ": {"in the ab plane": 3.2, "along c": 5.3}, "hole_density_of_states_mass_mₑ": 8.8, "effective_density_of_valence_states_at_300_K_per_cm3": 6.5e+20, "valence_top_at": "near k = (0, 0, 0.43)", "distance_to_the_next_valence_band_eV": 0.0}, "structure": {"cell": {"a": 5.138, "c": 13.885}, "sites": [["Li", "6a", 0, 0, 0], ["Nb", "6a", 0, 0, 0.218], ["O", "18b", 0.0448, 0.3436, 0.281]], "relaxed_in": "r²SCAN", "starting_structure": "a calculated one from the Materials Project"}, "ground_state": {"method": "r²SCAN", "program": "dft", "energy_above_hull_meV_per_atom": 0, "magnetic_order": "none"}, "notes_on_the_results": {"notes": ["Two bands meet at the valence top, to within 5 meV.", "The remaining notes are on the crystal's structure and ground state.", "The crystal's relaxation began in space group P1 with 60 atoms in the primitive cell, and ended within 0.03 Å of the higher symmetry of space group R3c."]}, "run_times": {"this_property": ["r²SCAN single point with band energies, 3 runs (10 atoms, 108 k-points): from 5 s (bands at 1 k-point) to 19 s (bands at 114 k-points) on 4 vCPUs (AMD EPYC), summing to 32 s.", "r²SCAN single point with band energies, 4 runs (10 atoms, 108 k-points): from 7 s (bands at 263 k-points) to 13 s (bands at 320 k-points) on 16 vCPUs (AMD EPYC), summing to 41 s.", "BoltzTraP2, band interpolation and Boltzmann transport (10 atoms, 9 bands, 686 irreducible k-points): 56 s on 4 vCPUs (AMD EPYC).", "Together these used 17 vCPU-minutes."]}}